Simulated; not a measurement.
{"title": "Selective deposition: a molecule's loss from a full layer of hexyne [3-hexyne] on TiN(111), with a full layer of O in the places of the next N, and H on one O in three, by H₂ [hydrogen]", "notation": "A star marks what is bound to the surface. Where an atom or a bond is called the face's, it may be the layer's.", "scope": "Only a few sorts of loss were searched, and “the by-product” is whatever leaves the layer. The co-reactant has to react within the layer. Any that splits elsewhere on the metal and diffuses in is left out. No other isomer of what leaves was searched.", "series": [{"series": "Selective deposition: a molecule's loss from a layer of hexyne [3-hexyne] on each surface, by H₂ [hydrogen]", "what_changes": "the surface"}, {"series": "Selective deposition: a molecule's loss from a layer of each inhibitor on TiN(111), with a full layer of O in the places of the next N, and H on one O in three, by H₂ [hydrogen]", "what_changes": "the inhibitor"}, {"series": "Selective deposition: a molecule's loss from a layer of hexyne [3-hexyne] on TiN(111), with a full layer of O in the places of the next N, and H on one O in three, by each co-reactant", "what_changes": "the co-reactant"}], "method": {"slab": "The slab was cut from the bulk crystal, with 7 atomic layers, of which 4 are Ti. The lowest 3 are held at the bulk's places. A held layer of O covers its back. Its pattern was then repeated in a wider cell. It carries a layer of C₆H₁₁ from hexyne, held by C–O bonds, in place of some of the face's H (hexyne + H* → C₆H₁₁*), with 5 in the cell, or 3.1 per nm². Learned potentials proposed that packing, and it's full by our own criterion. For each sort of loss up to three molecules were tried, from the half that the potential finds better held (or the nearest pairs, for a disulfide), and the easiest is given. A weaker one may go sooner, and the last ones later. For this record DFT relaxed all but the 84 held atoms of the slab's 276 (Ti₈₄C₃₀H₅₇N₆₃O₄₂), in a periodic cell of 13.69 by 13.69 Å at 120° (1.62 nm²) that is 30 Å high.", "dft": "Plane-wave PAW DFT, with a cutoff of 540 eV (around which the plane waves fade out), a 2×2 mesh of k-points shifted from Γ by 0.5 and 0.5 of a step, Gaussian smearing of 0.2 eV and a dipole correction. Each gas is one molecule in a box, at the same cutoff. Structures were converged on r²SCAN+rVV10's own forces, to 0.03 eV/Å unless a doubt says otherwise, by our optimiser, in which a learned potential only chooses the next point. Each energy is then a single point with a search for lower electronic states, magnetic ones included. The values in optB88-vdW, rev-vdW-DF2 and RPBE are such single points on r²SCAN+rVV10's structures, and not those methods' own minima or saddles. RPBE has no dispersion term, so can put a state that dispersion binds, as it does a large adsorbed molecule, far too high.", "search_for_poses": "The bound state is the lowest unreacted one that the searches for reactions met, so only places near the reacting sites were tried.", "search_for_reactions": "The sorts of reaction were chosen by rule, from the molecule's groups and the face's sites. Each was searched with the potential PET-MAD (PET-MAD-S 1.6, learned from r²SCAN without spin), with D3(BJ) added, from many docked starts at a few sites of each kind, by climbing from half-made bonds and by driving them. DFT followed the likeliest paths of the likeliest sorts, going by their tops and by how firmly their products are held. A product is its own path's, and a lower one may lie at another site. A saddle has a negative curvature in DFT, and was followed down on both sides. No barrier was searched for between the gas, the bound state and a path's own start. A lower path, or another reaction altogether, may exist.", "warnings": "The optimiser's points go through the program's interface for dynamics, which can warn of a trajectory's energy whenever the search jumps to an unrelated structure. A real change of electronic state at a given structure shows against its single point, and is then listed as a doubt.", "states": "All of these are r²SCAN+rVV10's, unless a key names another method. An atom's number is its place in the cell, and a bonded neighbour is any atom within about 1.3 times the sum of the covalent radii, which at a saddle can be a mere contact. Energies count from the surface before the step, with any arriving gas far away. An imaginary wavenumber is from DFT's curvature along a direction that the optimiser's model gave, so its size is a lower limit. Atoms' moments are Hirshfeld's. Where a molecule has no bound empty level, its LUMO is a state of its box. The dipole is the whole cell's, and is positive where its positive end is on top. Lists of vibrations hold the other atoms still, and so can give a smaller imaginary one. Positions are those of the molecule and the atoms that hold it, with the vacuum along +z."}, "known_errors": ["This method's transition states missed our check against measurements: r²SCAN+rVV10 put 18 of 19, mostly of small molecules on silicon and metals, lower against the gas than experiments do, and was off by 0.38 eV on average (76% of their mean size, or 3.7 decades in a rate at 250 °C), and rev-vdW-DF2 by 0.30 eV (59%). A second check judged r²SCAN+rVV10's mean errors by pass marks that we fixed beforehand. Its measurements are mostly of small molecules, and its desorptions mostly of weakly bound ones, near 200 K. The 55 free-energy barriers to desorption from metals were 22% off, mostly too high, which passes, but is no better than guessing one value for all (rev-vdW-DF2 was 30% off, mostly too low, and misses). Without Au and Ag r²SCAN+rVV10's error is 32%, which would miss. The 31 on bare oxides and graphite were 18% off, which passes (rev-vdW-DF2 was 29% off, and misses). The 20 prefactors of desorption were 1.5 decades off, mostly too high, which only just passes, but is no better than guessing one value for all. The 16 free-energy barriers to a first reaction on metals were 26% off, mostly too low, which misses (rev-vdW-DF2 was 26% off, mostly too low, and misses). The 14 free-energy barriers to a layer's decomposition on metals were 51% off, mostly too high, which misses, and is no better than guessing one value for all (rev-vdW-DF2 was 50% off, and misses). The worst was four times too high, in a perfect layer that left its fragments no free site, and 3 more layers gave no value. The 10 chances that a precursor reacts at a collision were 4.2 decades off, too high in 8, which misses, and is no better than guessing one value for all (rev-vdW-DF2 was 4.0 decades off, too high in 8, and misses). About half of those references are our estimates from the dose that saturates a face, whereas the calculation is for its best site. The 12 chances that H₂ or CH₄ reacts at a collision with a metal were 1.6 decades off, too high in 12, which passes (rev-vdW-DF2 was 1.0 decades off, too high in 10, and passes). The 43 full layers' densities were 27% off, which misses. On metals the outcome was right for 42 of 43 molecules that react on heating, and 18 of 27 that leave whole, which misses. Another 5 of its slowest cases hadn't ended. No rate was checked for a precursor of Mo, Ru or Hf, on a native oxide, or for any precursor on a layer.", "Outside the rates, energies are electronic ones, extrapolated to no smearing, with no zero-point, thermal or entropy terms and no spin–orbit coupling. They hold for this slab and coverage, and the slab's size wasn't varied for this case.", "The layer is one small, perfect patch, and its neighbours' rearranging adds noise to every energy. A molecule beside a gap, a step or an earlier loss may go much sooner. One that has made further bonds to the face or to its neighbours, which this layer leaves out, may go much later.", "These are calculated steps on ideal slabs, and no forecast of whether or where a film grows, even where the methods agree. A rule that we built on such steps called 22 of 50 published cases of selective deposition rightly (44%), where always saying “no selectivity” gets 25.", "Our oxidised TiN ends in a closed, ordered layer, in which each O is bonded to three Ti, with no terminal OH or open Ti. In r²SCAN+rVV10 at 250 °C, eight inhibitors reacted 3 to 26 decades more slowly on it than on our amorphous TiO₂, so a real, disordered oxide on TiN may be far more reactive."], "doubts": ["The full, ordered layer is an idealised ending.", "The C₆H₁₂O that leaves is the enol. The ketone wasn't searched, and may leave sooner.", "Some of these results are doubtful; see the notes after them."], "binding": {"reference": "The binding counts from another form of the surface, 0.09 eV below the prepared one in r²SCAN+rVV10, which was met in this search, so that the surface's own rearrangement isn't taken for binding. “The surface alone” below is that form, whose levels and dipole can differ from the prepared one's.", "value": {"quantity": "adsorption energy, which is negative where it binds. With its sign turned it's the barrier to desorption, if none lies in the way of adsorption", "eV": {"r²SCAN+rVV10": -0.07, "optB88-vdW": -0.09, "rev-vdW-DF2": -0.05, "RPBE": 0.22}, "agreement": "The slab's 3 methods with dispersion agree on the sign, and span 0.04 eV, about a value near zero. RPBE, without dispersion, has the opposite sign to r²SCAN+rVV10."}, "held_by": "no bond or hydrogen bond, going by distances", "shortest_distances_Å": {"its H to the face's O": 2.38}, "states": {"the surface alone": {"bonded_neighbours_Å": {"O157": "Ti134 1.96, Ti141 1.97, Ti128 1.98", "H242": "C232 1.09"}, "bader_charges_e": {"O157": -1.22, "H242": -0.02}, "work_function_eV": 3.5, "dipole_e_Å": 2.17}, "the free molecule": {"bonded_neighbours_Å": {"H277": "H278 0.74", "H278": "H277 0.74"}, "bader_charges_e": {"H277": 0.0, "H278": 0.0}, "homo_lumo_gap_eV": {"r²SCAN+rVV10": 10.91}}, "the bound molecule": {"bonded_neighbours_Å": {"O157": "Ti134 1.97, Ti141 1.97, Ti128 1.98", "H242": "C232 1.09", "H277": "H278 0.75", "H278": "H277 0.75"}, "bader_charges_e": {"O157": -1.23, "H242": -0.02, "H277": -0.05, "H278": 0.04, "sum over the atoms from the gas": -0.01}, "work_function_eV": 3.52, "dipole_e_Å": 2.15}}, "vibrations": {"method": "r²SCAN+rVV10, harmonic, with imaginary wavenumbers written as negative", "moving_atoms": "H2", "zero_point_energy_less_the_reactants_eV": 0.08, "wavenumbers_per_cm": [4343, 403, 365, 275, 205, 186]}, "positions_Å": "Ti128 6.22 8.44 14.26; Ti134 9.14 7.98 14.25; Ti141 8.08 10.70 14.24; O157 7.82 9.04 15.26; C232 9.91 7.32 19.72; H242 8.98 6.76 19.57; H277 7.70 7.45 17.91; H278 7.55 7.90 17.34"}, "reactions": [{"sort": "the group's removal with the co-reactant", "equation": "C₆H₁₁* + H₂ → C₆H₁₂ + H*", "reacting_bonds": {"where_the_path's_search_began": "with its hydrogen going to an O atom bonded to one C and three Ti, for the second molecule that was tried", "bonds_to_form": ["C246–H277", "H278–O150"], "bonds_to_break": ["H277–H278", "C246–O150"]}, "outcome": "Three saddles were found on the path.", "doubts": ["Some of these results are doubtful; see the notes after them."], "reference": "Its energies count from the prepared surface, unlike the binding's. A barrier from the bound molecule, and the rates, take each state from its own form of the surface, and the plain difference of the two states' energies is 0.09 eV larger.", "values": [{"quantity": "barrier, from the bound molecule to the highest saddle", "eV": {"r²SCAN+rVV10": 1.38, "optB88-vdW": 1.49, "rev-vdW-DF2": 1.48, "RPBE": 0.92}, "agreement": "The slab's 3 methods with dispersion span 0.11 eV, or 8% of r²SCAN+rVV10's value."}, {"quantity": "energy of the highest saddle, from the reactants apart", "eV": {"r²SCAN+rVV10": 1.31, "optB88-vdW": 1.4, "rev-vdW-DF2": 1.43, "RPBE": 1.14}, "agreement": "The slab's 3 methods with dispersion agree on the sign, and span 0.12 eV, or 9% of r²SCAN+rVV10's value. RPBE, without dispersion, has the same sign as r²SCAN+rVV10."}, {"quantity": "reaction energy with all the products on the surface, from the reactants apart", "eV": {"optB88-vdW": -0.98, "rev-vdW-DF2": -1.01, "RPBE": -1.62}}, {"quantity": "reaction energy with the by-product in the gas, from the reactants apart", "eV": {"optB88-vdW": -0.28, "rev-vdW-DF2": -0.58, "RPBE": -2.34}}, {"quantity": "desorption energy of the by-product, which includes the surface's relaxation afterwards, with no barrier searched for", "eV": {"r²SCAN+rVV10": 0.5, "optB88-vdW": 0.69, "rev-vdW-DF2": 0.43, "RPBE": -0.72}, "agreement": "The slab's 3 methods with dispersion agree on the sign, and span 0.26 eV, or 52% of r²SCAN+rVV10's value. RPBE, without dispersion, has the opposite sign to r²SCAN+rVV10."}], "notes": ["Where two minima follow each other on the path, the saddle between them wasn't located. They can differ in conformation or in bonding."], "states": [{"state": "the path's start", "is": "a minimum", "energy_eV": -0.02, "lengths_Å": {"C246–H277": 3.36, "H278–O150": 4.19, "H277–H278": 0.75, "C246–O150": 1.42}, "bonded_neighbours_Å": {"O150": "C246 1.42, Ti138 2.14, Ti144 2.17, Ti128 2.19", "C246": "C247 1.33, C245 1.50, O150 1.42", "H277": "H278 0.75", "H278": "H277 0.75"}, "bader_charges_e": {"O150": -1.29, "C246": 0.38, "H277": 0.04, "H278": -0.05, "sum over the atoms from the gas": -0.01}, "work_function_eV": 3.53, "dipole_e_Å": 2.15}, {"state": "saddle 1", "is": "a saddle", "energy_eV": 1.17, "lengths_Å": {"C246–H277": 3.47, "H278–O150": 4.26, "H277–H278": 0.75, "C246–O150": 2.19}, "angles_deg": {"H278–H277–C246": 104, "O150–C246–H277": 79, "H277–H278–O150": 42, "C246–O150–H278": 61}, "imaginary_wavenumber_per_cm": 240, "bonded_neighbours_Å": {"O150": "Ti128 2.00, Ti138 2.01, Ti144 2.01", "C246": "C247 1.30, C245 1.45", "H277": "H278 0.75", "H278": "H277 0.75"}, "bader_charges_e": {"O150": -1.18, "C246": -0.16, "H277": 0.05, "H278": -0.06}, "moments_muB": {"cell": 0.6, "O150": -0.02, "C246": 0.37, "H277": 0.0, "H278": 0.0}, "work_function_eV": 3.42, "dipole_e_Å": 2.24}, {"state": "intermediate 1", "is": "a minimum", "energy_eV": 0.97, "lengths_Å": {"C246–H277": 3.47, "H278–O150": 4.04, "H277–H278": 0.75, "C246–O150": 3.03}}, {"state": "intermediate 2", "is": "a minimum", "energy_eV": 0.96, "lengths_Å": {"C246–H277": 2.56, "H278–O150": 3.38, "H277–H278": 0.75, "C246–O150": 3.05}}, {"state": "saddle 2", "is": "a saddle", "energy_eV": 1.31, "lengths_Å": {"C246–H277": 1.42, "H278–O150": 2.89, "H277–H278": 0.88, "C246–O150": 3.52}, "angles_deg": {"H278–H277–C246": 178, "O150–C246–H277": 54, "H277–H278–O150": 83, "C246–O150–H278": 41}, "imaginary_wavenumber_per_cm": 879, "bonded_neighbours_Å": {"O150": "Ti128 1.94, Ti138 1.97, Ti144 1.97", "C246": "C247 1.32, C245 1.48", "H277": "H278 0.88", "H278": "H277 0.88"}, "bader_charges_e": {"O150": -1.2, "C246": -0.18, "H277": 0.08, "H278": -0.08}, "moments_muB": {"cell": 0.97, "O150": 0.0, "C246": 0.44, "H277": 0.07, "H278": 0.26}, "work_function_eV": 3.68, "dipole_e_Å": 2.0}, {"state": "intermediate 3", "is": "a minimum", "energy_eV": 0.88, "lengths_Å": {"C246–H277": 1.09, "H278–O150": 3.81, "H277–H278": 3.67, "C246–O150": 3.34}}, {"state": "intermediate 4", "is": "a minimum", "energy_eV": 0.91, "lengths_Å": {"C246–H277": 1.09, "H278–O150": 2.76, "H277–H278": 2.42, "C246–O150": 4.58}}, {"state": "saddle 3", "is": "a saddle", "energy_eV": 1.01, "lengths_Å": {"C246–H277": 1.09, "H278–O150": 1.68, "H277–H278": 2.54, "C246–O150": 4.66}, "angles_deg": {"H278–H277–C246": 120, "O150–C246–H277": 56, "H277–H278–O150": 157, "C246–O150–H278": 26}, "imaginary_wavenumber_per_cm": 770, "bonded_neighbours_Å": {"O150": "Ti138 1.99, Ti128 1.99, Ti144 2.00", "C246": "H277 1.09, C247 1.33, C245 1.49", "H277": "C246 1.09", "H278": "none"}, "bader_charges_e": {"O150": -1.2, "C246": -0.04, "H277": 0.0, "H278": 0.03}, "moments_muB": {"cell": 0.87, "O150": 0.07, "C246": 0.01, "H277": 0.02, "H278": 0.6}, "work_function_eV": 3.83, "dipole_e_Å": 1.87}, {"state": "the path's end", "is": "a minimum", "lengths_Å": {"C246–H277": 1.09, "H278–O150": 0.96, "H277–H278": 2.16, "C246–O150": 3.77}, "bonded_neighbours_Å": {"O150": "H278 0.96, Ti128 2.12, Ti138 2.13, Ti144 2.13", "C246": "H277 1.09, C247 1.33, C245 1.50", "H277": "C246 1.09", "H278": "O150 0.96"}, "bader_charges_e": {"O150": -1.31, "C246": -0.04, "H277": -0.03, "H278": 0.61}, "dipole_e_Å": 2.17}, {"state": "the surface after the step", "is": "a minimum", "lengths_Å": {"H278–O150": 0.96}, "bonded_neighbours_Å": {"O150": "H278 0.96, Ti128 2.12, Ti138 2.13, Ti144 2.13", "H278": "O150 0.96"}, "bader_charges_e": {"O150": -1.31, "H278": 0.61}, "work_function_eV": 3.52, "dipole_e_Å": 2.15}, {"state": "the leaving gas", "is": "a molecule of C₆H₁₂", "lengths_Å": {"C246–H277": 1.09}, "bonded_neighbours_Å": {"C246": "H277 1.09, C247 1.33, C245 1.49", "H277": "C246 1.09"}, "bader_charges_e": {"C246": -0.04, "H277": -0.01}, "homo_lumo_gap_eV": {"r²SCAN+rVV10": 5.69}}], "vibrations_at_its_top": {"method": "r²SCAN+rVV10, harmonic, with imaginary wavenumbers written as negative", "moving_atoms": "C6H13O", "zero_point_energy_less_the_reactants_eV": -0.08, "wavenumbers_per_cm": [3126, 3105, 3101, 3093, 3092, 3046, 3033, 3023, 3021, 3012, 2980, 2034, 1700, 1502, 1491, 1489, 1484, 1470, 1453, 1395, 1389, 1344, 1330, 1312, 1278, 1268, 1140, 1108, 1081, 1073, 1063, 1057, 995, 932, 896, 816, 792, 780, 757, 614, 511, 482, 429, 407, 400, 338, 314, 289, 251, 236, 190, 149, 102, 92, 71, 58, 54, 42, 19, -895]}, "positions_Å": {"saddle 2": "Ti128 6.19 8.48 14.32; Ti138 5.20 11.29 14.27; Ti144 3.25 9.04 14.28; O150 4.89 9.60 15.23; H243 4.57 7.84 19.66; C244 3.42 11.63 18.18; C245 4.84 11.08 18.33; C246 4.88 9.66 18.75; C247 4.33 8.90 19.67; C248 3.41 9.36 20.78; C249 4.00 10.46 21.65; H250 2.86 11.04 17.46; H251 3.46 12.65 17.80; H252 2.88 11.63 19.13; H253 5.40 11.69 19.06; H254 5.37 11.19 17.38; H255 2.46 9.70 20.35; H256 3.15 8.50 21.40; H257 4.94 10.13 22.11; H258 3.31 10.74 22.45; H259 4.22 11.35 21.07; H277 5.76 8.91 17.93; H278 6.34 8.44 17.45", "the surface after the step": "Ti128 6.25 8.42 14.23; Ti138 5.22 11.35 14.22; Ti144 3.20 9.02 14.21; O150 4.89 9.59 15.37; H278 4.88 9.58 16.33"}, "notes_on_the_results": {"doubts": ["Another proposed path, which might be lower, came to nothing in DFT. It reacted in another way first."]}}, {"sort": "the group's replacement by the co-reactant", "equation": "C₆H₁₁O* + H₂ → C₆H₁₂O + H*", "reacting_bonds": {"where_the_path's_search_began": "at a Ti atom bonded to three N and three O, for the second molecule that was tried", "bonds_to_form": ["H278–O150"], "bonds_to_break": ["H277–H278"], "pairs_that_the_search_drew_together": ["H277–Ti128"], "bonds_free_to_break_or_stay": ["O150–Ti128", "O150–Ti138", "O150–Ti144"]}, "outcome": "One saddle was found on the path.", "reference": "Its energies count from another form of the surface, 0.09 eV below the prepared one in r²SCAN+rVV10.", "values": [{"quantity": "barrier, from the bound molecule to the highest saddle", "eV": {"r²SCAN+rVV10": 2.5, "optB88-vdW": 2.58, "rev-vdW-DF2": 2.47, "RPBE": 2.28}, "agreement": "The slab's 3 methods with dispersion span 0.11 eV, or 4% of r²SCAN+rVV10's value."}, {"quantity": "energy of the highest saddle, from the reactants apart", "eV": {"r²SCAN+rVV10": 2.43, "optB88-vdW": 2.49, "rev-vdW-DF2": 2.42, "RPBE": 2.5}, "agreement": "The slab's 3 methods with dispersion agree on the sign, and span 0.07 eV, or 3% of r²SCAN+rVV10's value. RPBE, without dispersion, has the same sign as r²SCAN+rVV10."}, {"quantity": "reaction energy with all the products on the surface, from the reactants apart", "eV": {"r²SCAN+rVV10": 1.23, "optB88-vdW": 1.26, "rev-vdW-DF2": 1.18, "RPBE": 0.52}, "agreement": "The slab's 3 methods with dispersion agree on the sign, and span 0.08 eV, or 7% of r²SCAN+rVV10's value. RPBE, without dispersion, has the same sign as r²SCAN+rVV10."}, {"quantity": "reaction energy with the by-product in the gas, from the reactants apart", "eV": {"r²SCAN+rVV10": 1.89, "optB88-vdW": 2.13, "rev-vdW-DF2": 1.76, "RPBE": -0.14}, "agreement": "The slab's 3 methods with dispersion agree on the sign, and span 0.37 eV, or 20% of r²SCAN+rVV10's value. RPBE, without dispersion, has the opposite sign to r²SCAN+rVV10."}, {"quantity": "desorption energy of the by-product, which includes the surface's relaxation afterwards, with no barrier searched for", "eV": {"r²SCAN+rVV10": 0.66, "optB88-vdW": 0.87, "rev-vdW-DF2": 0.58, "RPBE": -0.67}, "agreement": "The slab's 3 methods with dispersion agree on the sign, and span 0.29 eV, or 44% of r²SCAN+rVV10's value. RPBE, without dispersion, has the opposite sign to r²SCAN+rVV10."}], "notes": ["The search met a form of the surface 0.09 eV below the one that it began from, and energies count from the lower. A state that doesn't share that form may be too high by about as much."], "states": [{"state": "the saddle", "is": "a saddle", "energy_eV": 2.43, "lengths_Å": {"H278–O150": 1.35, "H277–H278": 0.85, "H277–Ti128": 2.21, "O150–Ti128": 2.94, "O150–Ti138": 2.0, "O150–Ti144": 3.13}, "angles_deg": {"H277–H278–O150": 172, "Ti128–O150–H278": 51, "Ti138–O150–H278": 102, "Ti144–O150–H278": 38}, "imaginary_wavenumber_per_cm": 532, "bonded_neighbours_Å": {"Ti128": "O169 1.96, O157 1.97, N113 2.05, N108 2.13, N120 2.13", "Ti138": "O167 1.98, O161 1.98, O150 2.00, N107 2.15, N120 2.15, N117 2.17", "Ti144": "H277 1.94, O166 1.98, O160 2.03, N123 2.05, N108 2.10, N117 2.13", "O150": "C246 1.36, Ti138 2.00", "H277": "H278 0.85, Ti144 1.94", "H278": "H277 0.85"}, "bader_charges_e": {"Ti128": 1.89, "Ti138": 1.95, "Ti144": 1.85, "O150": -1.22, "H277": -0.32, "H278": 0.29}, "work_function_eV": 3.58, "dipole_e_Å": 2.1}, {"state": "the path's end", "is": "a minimum", "energy_eV": 1.23, "lengths_Å": {"H278–O150": 0.97, "H277–H278": 3.29, "H277–Ti128": 2.0, "O150–Ti128": 3.31, "O150–Ti138": 4.22, "O150–Ti144": 4.04}, "bonded_neighbours_Å": {"Ti128": "O169 1.95, O157 1.98, H277 2.00, N113 2.06, N120 2.11, N108 2.11", "Ti138": "O167 1.97, O161 1.99, H277 1.97, N107 2.05, N120 2.10, N117 2.10", "Ti144": "H277 1.97, O166 1.98, O160 1.99, N123 2.05, N117 2.10, N108 2.10", "O150": "H278 0.97, C246 1.37", "H277": "Ti138 1.97, Ti144 1.97, Ti128 2.00", "H278": "O150 0.97"}, "bader_charges_e": {"Ti128": 1.94, "Ti138": 1.93, "Ti144": 1.93, "O150": -1.16, "H277": -0.62, "H278": 0.58}, "work_function_eV": 3.63, "dipole_e_Å": 2.06, "other_bonds_since_the_reactants": "Ti138–H277 and Ti144–H277 formed"}, {"state": "the surface after the step", "is": "a minimum", "lengths_Å": {"H277–Ti128": 2.01}, "bonded_neighbours_Å": {"Ti128": "O169 1.95, O157 1.98, H277 2.01, N113 2.05, N108 2.11, N120 2.11", "Ti138": "O167 1.96, O161 1.98, H277 2.01, N107 2.05, N120 2.10, N117 2.10", "Ti144": "O166 1.97, O160 1.99, H277 2.00, N123 2.05, N117 2.10, N108 2.11", "H277": "Ti144 2.00, Ti128 2.01, Ti138 2.01"}, "bader_charges_e": {"Ti128": 1.93, "Ti138": 1.93, "Ti144": 1.93, "H277": -0.64}, "work_function_eV": 3.61, "dipole_e_Å": 2.07, "other_bonds_since_the_reactants": "Ti138–H277 and Ti144–H277 formed"}]}], "rates": {"about": "Rates are by transition-state theory, from each named method's energies on r²SCAN+rVV10's structures, with a value for each temperature. The spread is the range of the methods' logarithms. rev-vdW-DF2 and optB88-vdW are close kin, so their agreement shows little. Gases are ideal, with their translation, rigid rotation, symmetry number and spin. Calculated vibrations are r²SCAN+rVV10's harmonic ones, of the whole molecule and of the surface's light atoms that it engages. A small imaginary one counts as real, and any under 50 cm⁻¹ is raised to that. Estimated vibrations come from a rule of ours, which turns a gas's rigid motions into soft vibrations and is fitted to calculated ones, so their prefactors are only typical ones. On 919 calculated states, most of them outside that fit, it misses the free energy's thermal part by 12% on average (about 13-fold in a rate at 280 °C), and by far more with bulky ligands, so it's shifted to match a like calculated state where there is one. Every site is taken to cover 0.2 nm², to match the calculated one, to ignore its neighbours and to trap each molecule that strikes it while it's empty. Desorption follows from that by detailed balance. “At once” marks a constant over kT/h, about 10¹³ s⁻¹, where this theory fails and no spread is given. A reaction's rate is how fast an unreacted site is converted for good, if that were its only reaction. A layer's group that leaves as a molecule counts as lost only once it's in the gas. The rate includes the wait for a molecule, so it can't exceed the collisions, and methods that all reach that limit may still differ on the barrier. Tunnelling, other conformers and a weakly bound molecule's free gliding are left out, so the spread isn't the whole error. These are single steps on an ideal face, and not rates of growth.", "celsius": [150, 250, 350, 450], "gas_pressure_Pa": 10, "log10_collisions_with_a_site_per_second": [5.3, 5.2, 5.2, 5.1], "the_whole_molecule": {"vibrations": "calculated", "entropy_of_adsorption_J_per_mol_K_at_250_C_and_1_bar": -92, "desorption": {"log10_rate_constant_per_second": {"r²SCAN+rVV10": ["at once", "at once", "at once", "at once"], "rev-vdW-DF2": ["at once", "at once", "at once", "at once"], "optB88-vdW": ["at once", "at once", "at once", "at once"]}}, "log10_share_of_sites_taken_if_it_did_not_react": {"r²SCAN+rVV10": [-8.9, -8.9, -8.9, -8.8], "rev-vdW-DF2": [-9.1, -9.1, -9.0, -9.0], "optB88-vdW": [-8.6, -8.7, -8.7, -8.7], "spread": [0.5, 0.4, 0.3, 0.3]}}, "reactions": [{"equation": "C₆H₁₁* + H₂ → C₆H₁₂ + H*", "vibrations": "calculated", "over_its_transition_state_from_the_bound_molecule": {"log10_prefactor_per_second_at_250_C": 13.9, "arrhenius_activation_energy_eV_at_250_C": {"r²SCAN+rVV10": 1.23, "rev-vdW-DF2": 1.33, "optB88-vdW": 1.34}, "log10_rate_constant_per_second": {"r²SCAN+rVV10": [-0.7, 2.1, 4.0, 5.4], "rev-vdW-DF2": [-1.9, 3.2, 4.6], "optB88-vdW": [-2.0, 1.0, 3.1, 4.6]}}, "log10_reverse_rate_constant_per_second": {"r²SCAN+rVV10": [-11.7, -6.9, -3.6, -1.2], "rev-vdW-DF2": [-12.1, -7.3, -3.9, -1.5], "optB88-vdW": [-11.4, -6.6, -3.4, -1.0], "spread": [0.7, 0.7, 0.5, 0.5]}, "desorption_of_its_by_product": {"log10_prefactor_per_second_at_250_C": 16.8, "arrhenius_activation_energy_eV_at_250_C": {"r²SCAN+rVV10": 0.39, "optB88-vdW": 0.58}, "log10_rate_constant_per_second": {"r²SCAN+rVV10": [12.1, 13.0, "at once", "at once"], "rev-vdW-DF2": [12.9, "at once", "at once", "at once"], "optB88-vdW": [9.8, 11.2, 12.1, 12.7], "spread": [3.1, null, null, null]}}, "log10_chance_that_a_colliding_molecule_reacts_before_it_leaves": {"rev-vdW-DF2": [-16.3, -13.2, -11.0, -9.5], "optB88-vdW": [-15.9, -12.9, -10.8, -9.3]}, "log10_rate_per_site_per_second_if_it_were_the_only_reaction": {"rev-vdW-DF2": [-11.0, -8.0, -5.9, -4.3], "optB88-vdW": [-10.7, -7.7, -5.6, -4.1]}}, {"equation": "C₆H₁₁O* + H₂ → C₆H₁₂O + H*", "vibrations": "calculated and estimated", "over_its_transition_state_from_the_bound_molecule": {"log10_prefactor_per_second_at_250_C": 13.9, "log10_rate_constant_per_second": {"r²SCAN+rVV10": [-15.4, -9.8, -6.0, -3.3], "rev-vdW-DF2": [-15.0, -9.5, -5.8, -3.0], "optB88-vdW": [-16.3, -10.6, -6.6, -3.8], "spread": [1.3, 0.8, 0.8]}}, "log10_rate_per_site_per_second_if_it_were_the_only_reaction": {"r²SCAN+rVV10": [-24.3, -18.7, -14.9, -12.1], "rev-vdW-DF2": [-24.1, -18.6], "optB88-vdW": [-25.0, -19.2, -15.3, -12.5]}}]}, "notes_on_the_results": {"doubts": ["The layer is crowded, in that its weakest molecule gains up to 0.3 eV less than a lone one in r²SCAN+rVV10. Any one molecule's loss can relieve that, so a fast loss may only thin the layer."]}, "run_times": ["r²SCAN+rVV10 relaxation, with the learned potential PET-MAD choosing the steps, 8 runs (276 to 278 atoms): 173 to 740 s each on 32 vCPUs (AMD EPYC, Intel Xeon).", "r²SCAN+rVV10 single point, with a search for lower electronic states, 28 runs (276 to 278 atoms): 678 to 3,431 s each on 32 vCPUs (AMD EPYC, Intel Xeon).", "r²SCAN+rVV10 relaxation of a molecule in the DFT code, with the learned potential PET-MAD choosing the steps, 3 runs (2 to 19 atoms): 13 to 69 s each on 8 vCPUs (AMD EPYC, Intel Xeon).", "r²SCAN+rVV10 single point of a molecule in the DFT code, with a search for lower electronic states, 3 runs (2 to 19 atoms): 18 to 150 s each on 8 vCPUs (AMD EPYC, Intel Xeon).", "search for the step's paths with the learned potential PET-MAD and D3(BJ), 2 runs (278 atoms): 8,215 to 26,137 s each on 32 vCPUs (AMD EPYC, Intel Xeon).", "r²SCAN+rVV10 search for saddles and their ends in the DFT code, with the learned potential PET-MAD choosing the steps, 3 runs (278 atoms): 3,939 to 39,709 s each on 32 vCPUs (AMD EPYC).", "r²SCAN+rVV10 relaxation, with the learned potential PET-MAD choosing the steps, 2 runs (259 to 260 atoms): 763 to 834 s each on 16 vCPUs (Intel Xeon).", "r²SCAN+rVV10 single point, with a search for lower electronic states, 2 runs (259 to 260 atoms): 3,434 to 4,577 s each on 16 vCPUs (AMD EPYC, Intel Xeon).", "anneals by molecular dynamics, and relaxations with a learned potential, and not DFT, 2 runs (259 to 260 atoms): 35 to 79 s each on one shared H100.", "rev-vdW-DF2 single point of a molecule in the DFT code, with a search for lower electronic states, 3 runs (2 to 19 atoms): 10 to 115 s each on 8 vCPUs (AMD EPYC, Intel Xeon).", "optB88-vdW single point of a molecule in the DFT code, with a search for lower electronic states, 3 runs (2 to 19 atoms): 10 to 110 s each on 8 vCPUs (AMD EPYC, Intel Xeon).", "RPBE single point of a molecule in the DFT code, with a search for lower electronic states, 3 runs (2 to 19 atoms): 6 to 74 s each on 8 vCPUs (AMD EPYC, Intel Xeon).", "rev-vdW-DF2 single point, with a search for lower electronic states, 2 runs (276 atoms): 526 to 591 s each on 32 vCPUs (AMD EPYC).", "optB88-vdW single point, with a search for lower electronic states, 2 runs (276 atoms): 658 to 750 s each on 32 vCPUs (AMD EPYC).", "RPBE single point, with a search for lower electronic states, 2 runs (276 atoms): 690 to 2,163 s each on 32 vCPUs (AMD EPYC, Intel Xeon).", "rev-vdW-DF2 single points on 6 structures in the DFT code, with a search for lower electronic states (278 atoms): 4,156 s on 32 vCPUs (AMD EPYC).", "optB88-vdW single points on 6 structures in the DFT code, with a search for lower electronic states (278 atoms): 3,389 s on 32 vCPUs (AMD EPYC).", "RPBE single points on 6 structures in the DFT code, with a search for lower electronic states (278 atoms): 3,317 s on 32 vCPUs (AMD EPYC).", "rev-vdW-DF2 single points on 4 structures in the DFT code, with a search for lower electronic states (278 atoms): 2,451 s on 32 vCPUs (AMD EPYC).", "optB88-vdW single points on 4 structures in the DFT code, with a search for lower electronic states (278 atoms): 2,819 s on 32 vCPUs (AMD EPYC).", "RPBE single points on 4 structures in the DFT code, with a search for lower electronic states (278 atoms): 2,062 s on 32 vCPUs (AMD EPYC).", "r²SCAN+rVV10 force constants by finite differences in the DFT code, 7 runs (276 to 278 atoms): 1,154 to 7,219 s each on 32 vCPUs (AMD EPYC, Intel Xeon).", "r²SCAN+rVV10 force constants by finite differences in the DFT code, 2 runs (2 to 18 atoms): 25 to 999 s each on 8 vCPUs (AMD EPYC, Intel Xeon).", "r²SCAN+rVV10 force constants by finite differences in the DFT code (260 atoms): 1,078 s on 16 vCPUs (AMD EPYC)."]}